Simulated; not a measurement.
{"formula": "Co3Nb(PO4)4", "space_group": "Pm", "property": "band gap and magnetic moments under pressure", "method": {"name": "r²SCAN+U (U = 2.3 eV on Co), from cells of slightly less and more volume with the shape and atoms relaxed, at 0 K", "program": "dft", "known_error": "In our tests of r²SCAN on nine mostly stiff crystals without moments, the gap's dE/d ln V was on average 1.0 eV from the measured one and its dE/dP 7 meV per GPa, though a soft crystal's error per GPa can be many times that, and those tests say nothing of a magnet's slopes."}, "notes": ["The remaining notes are on the crystal's structure and ground state.", "In our tests on oxides, the gap in r²SCAN with a U missed measured ones by 0.5 eV on average, and was about as often too wide as too narrow.", "r²SCAN+U can choose the wrong magnetic order, or give one to a crystal that really has none."], "caution": "Some of these results are doubtful; see the notes after them.", "values": {"gap_slope_with_pressure_meV_per_GPa": -15.3, "gap_slope_with_log_volume_eV": 0.8, "least_direct_gap_slope_with_log_volume_eV": 0.72, "log_moment_slope_with_log_volume": 0.01, "hydrostatic_bulk_modulus_GPa": 52.1}, "structure": {"cell": {"a": 4.913, "b": 5.899, "c": 9.845, "beta": 90.84}, "sites": [["Co", "1a", 0, 0, 0], ["Co", "1a", 0.3856, 0, 0.4825], ["Co", "1b", 0.5191, 0.5, 0.0327], ["Nb", "1b", 0.9048, 0.5, 0.546], ["P", "1a", 0.566, 0, 0.1675], ["P", "1a", 0.8789, 0, 0.6797], ["P", "1b", 0.0536, 0.5, 0.8686], ["P", "1b", 0.319, 0.5, 0.355], ["O", "1a", 0.1777, 0, 0.6517], ["O", "1a", 0.257, 0, 0.1382], ["O", "1a", 0.6046, 0, 0.3209], ["O", "1a", 0.7989, 0, 0.8259], ["O", "1b", 0.1141, 0.5, 0.7065], ["O", "1b", 0.2914, 0.5, 0.2066], ["O", "1b", 0.6156, 0.5, 0.4074], ["O", "1b", 0.7493, 0.5, 0.8704], ["O", "2c", 0.1662, 0.3026, 0.4314], ["O", "2c", 0.1969, 0.2921, 0.9287], ["O", "2c", 0.7112, 0.2025, 0.0985], ["O", "2c", 0.7366, 0.207, 0.6016]], "relaxed_in": "r²SCAN+U (U = 2.3 eV on Co)", "starting_structure": "a calculated one from the Alexandria database"}, "ground_state": {"method": "r²SCAN+U", "program": "dft", "energy_above_hull_meV_per_atom": 75, "band_gap_eV": 0.88, "magnetic_order": "antiferromagnetic", "kind_of_order_is_decided_in_this_method": false}, "notes_on_the_results": {"notes": ["With 2% less and more volume (steps of 0.02 in ln V), and the shape and atoms relaxed, in the same magnetic order, the pressure changes by +1.07 and −1.02 GPa, which is a bulk modulus of 52.1 GPa. Each 1% of volume changes a by 0.35%, b by 0.37% and c by 0.28%, and the angles too.", "The r²SCAN+U gap changes by −15 meV when squeezed and by +17 meV when stretched, so dE/d ln V is 0.80 eV and dE/dP is −15.3 meV per GPa.", "The least direct gap changes by −14 meV when squeezed and by +15 meV when stretched, so its dE/d ln V is 0.72 eV and its dE/dP is −13.9 meV per GPa.", "The integral of the spin density's size, which is 0.41 μB per atom, changes by −0.02% when squeezed and by +0.01% when stretched, so d ln m/d ln V is 0.01.", "A slope of under 1 eV in the volume is within the method's error, so even its sign is unsure."]}, "run_times": {"this_property": ["r²SCAN+U relaxation in a fixed cell, 9 runs (48 atoms, 64 k-points, spin-polarised): from 4.7 min (5 steps) to 10 min (9 steps) on 16 vCPUs (AMD EPYC), summing to 67 min.", "r²SCAN+U single point with band energies, 3 runs (48 atoms, 64 k-points, bands at 49 k-points, spin-polarised): 2.1 to 2.5 min each on 16 vCPUs (AMD EPYC), summing to 7.0 min.", "Together these used 20 vCPU-hours."]}}